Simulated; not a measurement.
{"formula": "BaSi4O9", "space_group": "P321", "property": "point defect", "of": {"defect": "F on O's site", "site": ["O", "6g", 0.2586, 0.7406, 0.6759]}, "method": {"name": "HSE06 supercell at one k-point, with the atoms held where r²SCAN left them after a search in PBEsol, and corrected for its size", "program": "VASP 6.6.1, with our DFT code for the band gap and the permittivities, and pydefect 0.10.1 for the correction"}, "notes": ["Only the nearest neighbours are listed, so longer bonds may be left out.", "The remaining notes are on the crystal's structure and ground state.", "The measured crystal that matches it was made under high pressure, and may be only metastable at normal pressure.", "A real form can lie above another if it is made at high pressure or temperature. DFT can also misrank two forms, as r²SCAN puts rutile above anatase, and hcp Co above bcc.", "The gap in r²SCAN is typically 20 to 30% too narrow, by our tests."], "caution": "Some of these results are doubtful; see the notes after them.", "values": {"host_band_gap_eV": 6.45, "stable_charges": [1, -1], "transition_levels": [{"charges": "+1/-1", "above_valence_band_eV": 5.07, "below_conduction_band_eV": 1.38}]}, "structure": {"cell": {"a": 11.266, "c": 4.487}, "sites": [["Ba", "3e", 0.3343, 0, 0], ["Si", "1a", 0, 0, 0], ["Si", "2d", "1/3", "2/3", 0.9032], ["Si", "3f", 0.8188, 0, 0.5], ["Si", "6g", 0.1477, 0.6649, 0.4125], ["O", "3f", 0.5289, 0, 0.5], ["O", "6g", 0.0713, 0.1491, 0.7657], ["O", "6g", 0.1114, 0.7863, 0.33], ["O", "6g", 0.186, 0.6018, 0.1308], ["O", "6g", 0.2586, 0.7406, 0.6759]], "relaxed_in": "r²SCAN", "starting_structure": "a measured one from the Crystallography Open Database"}, "ground_state": {"method": "r²SCAN", "program": "our DFT code", "energy_above_hull_meV_per_atom": 30, "magnetic_order": "none"}, "notes_on_the_results": {"notes": ["Charges from +1 to −1 were calculated, in a supercell of 126 atoms whose images lie 11.3 Å apart. There, at one mean-value k-point, away from Γ, VASP relaxed 14 defect structures with PBEsol, and then, with r²SCAN, the best at each charge that the defect held. A relaxation stops, often at its first step in the second functional, once it is predicted to gain under 4 meV more in the first or 8 meV in the second, and that gain is counted. One that runs out of steps may have up to 50 meV left. The size correction (after Kumagai and Oba) uses a static permittivity of 8.3 to 9.2 by axis. Of three sites it is on the one that is lowest at a charge of +1, by 0.06 and 0.33 eV in PBEsol. Its other charges were started only there, and on another site its levels may differ. Of the five sites that O has, only three were calculated.", "VASP then ran HSE06 on three of the defect's structures and on the perfect cell, with the atoms held. Those are the states that were stable in r²SCAN or might become so, and the hybrid hasn't tested any other charge. The valence-band top is the perfect cell's highest level, moved by r²SCAN's step from its k-point to the true top, and the gap of 6.5 eV is HSE06's by our DFT code.", "As the Fermi level rises through the gap, the defect's charge goes from +1 to −1. (+1/−1) lies 5.07 eV above the valence-band top and 1.38 eV below the conduction-band bottom. It takes more than one electron at once (negative U), and there the charge 0 lies 0.41 eV higher.", "Counting from the valence-band top, the study from r²SCAN's energies, in the same gap, has (+1/−1) at 5.07 eV.", "At a charge of +1, it has 1 Si at 1.66 Å, where O had 2 Si at 1.62 to 1.77 Å (of which 1 Si is now 2.16 Å away). At a charge of −1, it has 1 Si at 1.71 Å, where O had 2 Si at 1.62 to 1.77 Å (of which 1 Si is now 3.26 Å away), and lies 0.3 Å off the site, and one Si atom has moved 1.4 Å away from the defect's site.", "HSE06 often makes so wide a gap too narrow, by a few tenths of an eV or, in the widest, by over 2 eV, so levels may lie further from one edge or both than is given, and one just inside the true gap may be missed.", "The remaining notes are on the crystal's structure and ground state.", "The crystal's relaxation began in space group P3 with 42 atoms in the primitive cell, and ended within 0.03 Å of the higher symmetry of space group P321.", "Another structure of this formula, one from the Materials Project in space group P-6c2, lies 21 meV per atom below the crystal."], "on_the_method": {"known_error": "Twenty donors' levels were 0.13 eV from measured ones on average, but the eight deeper than 0.1 eV were 0.3 off and the worst 1.2."}}, "run_times": {"this_property": ["Our DFT code, r²SCAN single point (42 atoms, 20 k-points): 67 s on 4 vCPUs (AMD EPYC 7R43).", "Our DFT code, HSE06 single point with band energies (42 atoms, 20 k-points, bands at 1 k-point): 3.0 min on 16 vCPUs (AMD EPYC).", "Our DFT code, r²SCAN single point with band energies (42 atoms, 45 k-points, bands at 4 k-points): 14 s on 16 vCPUs (AMD EPYC).", "Our DFT code, r²SCAN DFPT Γ-point phonons, permittivity and Born charges with their ground state (42 atoms, 20 k-points, further k-points of its own for the field's response): 2.5 min on 16 vCPUs (AMD EPYC).", "pydefect, finite-size charge corrections, 15 runs: 2 to 4 s each on 4 vCPUs, summing to 45 s.", "Its runs, timed or not, include those on the perfect crystal, and the semilocal search for the defect's structures."]}}